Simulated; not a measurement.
{"series": "the step X–H → H in one of that atom's back bonds (X is the site's own atom), at the dangling bonds in a stack of HfO₂/SiO₂ on Si₀.₇₅Ge₀.₂₅(001)", "what_changes": "the site", "about": "These values are gathered from the members' own records, and the series may have further members that aren't given here. A pair of members is compared in the methods that have both. The methods disagree on it if two put it in opposite orders, each by more than any stated margin, and it's otherwise too close to tell if one is within that margin. Signs are counted likewise. A percentage is null where the mean size is within the margin. Agreement between methods doesn't show that they're right.", "quantities": [{"quantity": "the barrier from the start, in eV", "methods_and_checks": ["Plane-wave PAW DFT, with waves that fade out about a cutoff of 510 eV and end at 561, the one k-point (¼, ¼, ¼) and 0.01 eV of Gaussian smearing. A learned potential proposed each route, and r²SCAN and HSE06 each relaxed its ends and its elastic band, unless a member's note says otherwise. The other hybrids are single points on HSE06's path, and the other functionals on r²SCAN's. Each member has its own lowest route, so the partner atoms can differ, as well as what the series changes. A route has a start and an end. Each is this route's own local minimum, with the reactants or the products side by side, and their lowest form can lie well under it. Against 10 measured activation energies of H₂'s reaction with dangling bonds and of the H's loss, with zero-point terms, HSE06 was 0.35 eV off on average (16% of their size). That missed our marks, but beat predicting no change between like cases. The others' mean misses were: HISS 0.36 eV (17%), r²SCAN 0.39 eV (18%). At the Si and Ge of a channel, its barriers counted from H₂ in the gas were on average 0.33 eV too low (21%), and its energies to free an H atom 0.48 eV too high (18%). Some of the measured barriers count from H₂ dissolved in the oxide, which could move that first error by 0.1 eV (6%) either way. Those are all in Si, SiGe, SiC or SiO₂, and no other material's, passivant's or step's energy was checked."], "members": [{"member": "a dangling bond on Si, backed by one Ge, one O and one Si, at H102, 0.6 Å into the Si₀.₇₅Ge₀.₂₅ from interface 1, the upper (001) face of Si₀.₇₅Ge₀.₂₅ under SiO₂", "note": "In r²SCAN the end lies under 0.03 eV below the top, and so is hardly a minimum.", "HSE06": 2.21, "HISS": 2.43, "r²SCAN": 2.13, "RPBE": 2.0}, {"member": "a dangling bond on Si, backed by two Ge and one O, at H114, 0.4 Å into the Si₀.₇₅Ge₀.₂₅ from interface 4, the lower (001) face of Si₀.₇₅Ge₀.₂₅ under SiO₂", "HSE06": 1.98, "HISS": 2.22, "r²SCAN": 1.89, "RPBE": 1.67}, {"member": "a dangling bond on Si, backed by two Ge and one Si, at H116, 0.6 Å into the Si₀.₇₅Ge₀.₂₅ from interface 4, the lower (001) face of Si₀.₇₅Ge₀.₂₅ under SiO₂", "HSE06": 1.56, "HISS": 1.73, "r²SCAN": 1.48, "RPBE": 1.38}, {"member": "a dangling bond on Si, backed by two Si and one Ge, at H104, 0.4 Å into the Si₀.₇₅Ge₀.₂₅ from interface 1, the upper (001) face of Si₀.₇₅Ge₀.₂₅ under SiO₂", "HSE06": 1.7, "HISS": 1.86, "r²SCAN": 1.61, "RPBE": 1.54}], "agreement": {"margin": 0.05, "all methods": {"on_each_member's_sign": {"agree": 4, "disagree": 0}, "on_each_pair's_order": {"agree": 6, "disagree": 0}}, "HISS against HSE06": {"on_each_member's_sign": {"agree": 4, "disagree": 0}, "on_each_pair's_order": {"agree": 6, "disagree": 0}, "mean_difference": 0.198, "mean_absolute_difference_as_percent_of_the_mean_size": 10.6, "mean_absolute_difference_in_changes_between_members_as_percent_of_their_mean_size": 13.0}, "r²SCAN against HSE06": {"on_each_member's_sign": {"agree": 4, "disagree": 0}, "on_each_pair's_order": {"agree": 6, "disagree": 0}, "mean_difference": -0.085, "mean_absolute_difference_as_percent_of_the_mean_size": 4.6, "mean_absolute_difference_in_changes_between_members_as_percent_of_their_mean_size": 1.8}, "RPBE against HSE06": {"on_each_member's_sign": {"agree": 4, "disagree": 0}, "on_each_pair's_order": {"agree": 6, "disagree": 0}, "mean_difference": -0.215, "mean_absolute_difference_as_percent_of_the_mean_size": 11.5, "mean_absolute_difference_in_changes_between_members_as_percent_of_their_mean_size": 21.5}}}, {"quantity": "the reverse barrier, in eV", "methods_and_checks": ["Plane-wave PAW DFT, with waves that fade out about a cutoff of 510 eV and end at 561, the one k-point (¼, ¼, ¼) and 0.01 eV of Gaussian smearing. A learned potential proposed each route, and r²SCAN and HSE06 each relaxed its ends and its elastic band, unless a member's note says otherwise. The other hybrids are single points on HSE06's path, and the other functionals on r²SCAN's. Each member has its own lowest route, so the partner atoms can differ, as well as what the series changes. A route has a start and an end. Each is this route's own local minimum, with the reactants or the products side by side, and their lowest form can lie well under it. Against 10 measured activation energies of H₂'s reaction with dangling bonds and of the H's loss, with zero-point terms, HSE06 was 0.35 eV off on average (16% of their size). That missed our marks, but beat predicting no change between like cases. The others' mean misses were: HISS 0.36 eV (17%), r²SCAN 0.39 eV (18%). At the Si and Ge of a channel, its barriers counted from H₂ in the gas were on average 0.33 eV too low (21%), and its energies to free an H atom 0.48 eV too high (18%). Some of the measured barriers count from H₂ dissolved in the oxide, which could move that first error by 0.1 eV (6%) either way. Those are all in Si, SiGe, SiC or SiO₂, and no other material's, passivant's or step's energy was checked."], "members": [{"member": "a dangling bond on Si, backed by one Ge, one O and one Si, at H102, 0.6 Å into the Si₀.₇₅Ge₀.₂₅ from interface 1, the upper (001) face of Si₀.₇₅Ge₀.₂₅ under SiO₂", "note": "In r²SCAN the end lies under 0.03 eV below the top, and so is hardly a minimum.", "HSE06": 0.04, "HISS": 0.07, "r²SCAN": 0.02, "RPBE": 0.01}, {"member": "a dangling bond on Si, backed by two Ge and one O, at H114, 0.4 Å into the Si₀.₇₅Ge₀.₂₅ from interface 4, the lower (001) face of Si₀.₇₅Ge₀.₂₅ under SiO₂", "HSE06": 0.14, "HISS": 0.2, "r²SCAN": 0.12, "RPBE": 0.08}, {"member": "a dangling bond on Si, backed by two Ge and one Si, at H116, 0.6 Å into the Si₀.₇₅Ge₀.₂₅ from interface 4, the lower (001) face of Si₀.₇₅Ge₀.₂₅ under SiO₂", "HSE06": 0.22, "HISS": 0.27, "r²SCAN": 0.21, "RPBE": 0.21}, {"member": "a dangling bond on Si, backed by two Si and one Ge, at H104, 0.4 Å into the Si₀.₇₅Ge₀.₂₅ from interface 1, the upper (001) face of Si₀.₇₅Ge₀.₂₅ under SiO₂", "HSE06": 0.29, "HISS": 0.34, "r²SCAN": 0.27, "RPBE": 0.29}], "agreement": {"margin": 0.05, "all methods": {"on_each_member's_sign": {"agree": 3, "disagree": 0, "too_close_to_tell": 1}, "on_each_pair's_order": {"agree": 6, "disagree": 0}}, "HISS against HSE06": {"on_each_member's_sign": {"agree": 3, "disagree": 0, "too_close_to_tell": 1}, "on_each_pair's_order": {"agree": 6, "disagree": 0}, "mean_difference": 0.0475, "mean_absolute_difference_as_percent_of_the_mean_size": 27.5, "mean_absolute_difference_in_changes_between_members_as_percent_of_their_mean_size": 10.8}, "r²SCAN against HSE06": {"on_each_member's_sign": {"agree": 3, "disagree": 0, "too_close_to_tell": 1}, "on_each_pair's_order": {"agree": 6, "disagree": 0}, "mean_difference": -0.0175, "mean_absolute_difference_as_percent_of_the_mean_size": 10.1, "mean_absolute_difference_in_changes_between_members_as_percent_of_their_mean_size": 3.6}, "RPBE against HSE06": {"on_each_member's_sign": {"agree": 3, "disagree": 0, "too_close_to_tell": 1}, "on_each_pair's_order": {"agree": 6, "disagree": 0}, "mean_difference": -0.025, "mean_absolute_difference_as_percent_of_the_mean_size": 14.5, "mean_absolute_difference_in_changes_between_members_as_percent_of_their_mean_size": 24.1}}}, {"quantity": "the reaction energy, in eV", "methods_and_checks": ["Plane-wave PAW DFT, with waves that fade out about a cutoff of 510 eV and end at 561, the one k-point (¼, ¼, ¼) and 0.01 eV of Gaussian smearing. A learned potential proposed each route, and r²SCAN and HSE06 each relaxed its ends and its elastic band, unless a member's note says otherwise. The other hybrids are single points on HSE06's path, and the other functionals on r²SCAN's. Each member has its own lowest route, so the partner atoms can differ, as well as what the series changes. A route has a start and an end. Each is this route's own local minimum, with the reactants or the products side by side, and their lowest form can lie well under it. Against 10 measured activation energies of H₂'s reaction with dangling bonds and of the H's loss, with zero-point terms, HSE06 was 0.35 eV off on average (16% of their size). That missed our marks, but beat predicting no change between like cases. The others' mean misses were: HISS 0.36 eV (17%), r²SCAN 0.39 eV (18%). At the Si and Ge of a channel, its barriers counted from H₂ in the gas were on average 0.33 eV too low (21%), and its energies to free an H atom 0.48 eV too high (18%). Some of the measured barriers count from H₂ dissolved in the oxide, which could move that first error by 0.1 eV (6%) either way. Those are all in Si, SiGe, SiC or SiO₂, and no other material's, passivant's or step's energy was checked."], "members": [{"member": "a dangling bond on Si, backed by one Ge, one O and one Si, at H102, 0.6 Å into the Si₀.₇₅Ge₀.₂₅ from interface 1, the upper (001) face of Si₀.₇₅Ge₀.₂₅ under SiO₂", "note": "In r²SCAN the end lies under 0.03 eV below the top, and so is hardly a minimum.", "HSE06": 2.17, "HISS": 2.36, "r²SCAN": 2.12, "RPBE": 1.99}, {"member": "a dangling bond on Si, backed by two Ge and one O, at H114, 0.4 Å into the Si₀.₇₅Ge₀.₂₅ from interface 4, the lower (001) face of Si₀.₇₅Ge₀.₂₅ under SiO₂", "HSE06": 1.83, "HISS": 2.02, "r²SCAN": 1.77, "RPBE": 1.6}, {"member": "a dangling bond on Si, backed by two Ge and one Si, at H116, 0.6 Å into the Si₀.₇₅Ge₀.₂₅ from interface 4, the lower (001) face of Si₀.₇₅Ge₀.₂₅ under SiO₂", "HSE06": 1.34, "HISS": 1.46, "r²SCAN": 1.27, "RPBE": 1.17}, {"member": "a dangling bond on Si, backed by two Si and one Ge, at H104, 0.4 Å into the Si₀.₇₅Ge₀.₂₅ from interface 1, the upper (001) face of Si₀.₇₅Ge₀.₂₅ under SiO₂", "HSE06": 1.41, "HISS": 1.52, "r²SCAN": 1.35, "RPBE": 1.25}], "agreement": {"margin": 0.05, "all methods": {"on_each_member's_sign": {"agree": 4, "disagree": 0}, "on_each_pair's_order": {"agree": 6, "disagree": 0}}, "HISS against HSE06": {"on_each_member's_sign": {"agree": 4, "disagree": 0}, "on_each_pair's_order": {"agree": 6, "disagree": 0}, "mean_difference": 0.152, "mean_absolute_difference_as_percent_of_the_mean_size": 9.0, "mean_absolute_difference_in_changes_between_members_as_percent_of_their_mean_size": 10.7}, "r²SCAN against HSE06": {"on_each_member's_sign": {"agree": 4, "disagree": 0}, "on_each_pair's_order": {"agree": 6, "disagree": 0}, "mean_difference": -0.06, "mean_absolute_difference_as_percent_of_the_mean_size": 3.6, "mean_absolute_difference_in_changes_between_members_as_percent_of_their_mean_size": 2.1}, "RPBE against HSE06": {"on_each_member's_sign": {"agree": 4, "disagree": 0}, "on_each_pair's_order": {"agree": 6, "disagree": 0}, "mean_difference": -0.185, "mean_absolute_difference_as_percent_of_the_mean_size": 11.0, "mean_absolute_difference_in_changes_between_members_as_percent_of_their_mean_size": 7.6}}}, {"quantity": "the top's height over the separated reactants, with the site neutral, any molecule in the gas and any carrier at the band edge of Si₀.₇₅Ge₀.₂₅, in eV", "methods_and_checks": ["Plane-wave PAW DFT, with waves that fade out about a cutoff of 510 eV and end at 561, the one k-point (¼, ¼, ¼) and 0.01 eV of Gaussian smearing. A learned potential proposed each route, and r²SCAN and HSE06 each relaxed its ends and its elastic band, unless a member's note says otherwise. The other hybrids are single points on HSE06's path, and the other functionals on r²SCAN's. Each member has its own lowest route, so the partner atoms can differ, as well as what the series changes. A route has a start and an end. Each is this route's own local minimum, with the reactants or the products side by side, and their lowest form can lie well under it. Against 10 measured activation energies of H₂'s reaction with dangling bonds and of the H's loss, with zero-point terms, HSE06 was 0.35 eV off on average (16% of their size). That missed our marks, but beat predicting no change between like cases. The others' mean misses were: HISS 0.36 eV (17%), r²SCAN 0.39 eV (18%). At the Si and Ge of a channel, its barriers counted from H₂ in the gas were on average 0.33 eV too low (21%), and its energies to free an H atom 0.48 eV too high (18%). Some of the measured barriers count from H₂ dissolved in the oxide, which could move that first error by 0.1 eV (6%) either way. Those are all in Si, SiGe, SiC or SiO₂, and no other material's, passivant's or step's energy was checked."], "members": [{"member": "a dangling bond on Si, backed by one Ge, one O and one Si, at H102, 0.6 Å into the Si₀.₇₅Ge₀.₂₅ from interface 1, the upper (001) face of Si₀.₇₅Ge₀.₂₅ under SiO₂", "note": "In r²SCAN the end lies under 0.03 eV below the top, and so is hardly a minimum.", "HSE06": 2.21, "HISS": 2.43, "r²SCAN": 2.13, "RPBE": 2.0}, {"member": "a dangling bond on Si, backed by two Ge and one O, at H114, 0.4 Å into the Si₀.₇₅Ge₀.₂₅ from interface 4, the lower (001) face of Si₀.₇₅Ge₀.₂₅ under SiO₂", "HSE06": 1.98, "HISS": 2.22, "r²SCAN": 1.89, "RPBE": 1.67}, {"member": "a dangling bond on Si, backed by two Ge and one Si, at H116, 0.6 Å into the Si₀.₇₅Ge₀.₂₅ from interface 4, the lower (001) face of Si₀.₇₅Ge₀.₂₅ under SiO₂", "HSE06": 1.56, "HISS": 1.73, "r²SCAN": 1.48, "RPBE": 1.38}, {"member": "a dangling bond on Si, backed by two Si and one Ge, at H104, 0.4 Å into the Si₀.₇₅Ge₀.₂₅ from interface 1, the upper (001) face of Si₀.₇₅Ge₀.₂₅ under SiO₂", "HSE06": 1.7, "HISS": 1.86, "r²SCAN": 1.62, "RPBE": 1.54}], "agreement": {"margin": 0.05, "all methods": {"on_each_member's_sign": {"agree": 4, "disagree": 0}, "on_each_pair's_order": {"agree": 6, "disagree": 0}}, "HISS against HSE06": {"on_each_member's_sign": {"agree": 4, "disagree": 0}, "on_each_pair's_order": {"agree": 6, "disagree": 0}, "mean_difference": 0.198, "mean_absolute_difference_as_percent_of_the_mean_size": 10.6, "mean_absolute_difference_in_changes_between_members_as_percent_of_their_mean_size": 13.0}, "r²SCAN against HSE06": {"on_each_member's_sign": {"agree": 4, "disagree": 0}, "on_each_pair's_order": {"agree": 6, "disagree": 0}, "mean_difference": -0.0825, "mean_absolute_difference_as_percent_of_the_mean_size": 4.4, "mean_absolute_difference_in_changes_between_members_as_percent_of_their_mean_size": 1.3}, "RPBE against HSE06": {"on_each_member's_sign": {"agree": 4, "disagree": 0}, "on_each_pair's_order": {"agree": 6, "disagree": 0}, "mean_difference": -0.215, "mean_absolute_difference_as_percent_of_the_mean_size": 11.5, "mean_absolute_difference_in_changes_between_members_as_percent_of_their_mean_size": 21.5}}}]}